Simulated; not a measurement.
{"formula": "RaPa2S6", "space_group": "P-31m", "property": "band gap", "method": {"name": "HSE06, without phonons or spin–orbit coupling, but for the values that name the coupling", "program": "dft", "known_error": "In our three tests on gaps that end in an empty f level, HSE06 without spin–orbit coupling lay 0 to 1.1 eV above the measured optical gap."}, "notes": ["The change that spin–orbit coupling makes to the gap is from HSE06 made self-consistent with it.", "The remaining notes are on the crystal's structure and ground state.", "Nearly all the compounds of Ra from which the hull is built are copies of like elements' compounds, so a missing competing phase is likelier than usual.", "Few compounds of Pa have been made, so a missing competing phase is likelier than usual."], "values": {"band_gap_eV": 2.88, "gap_type": "direct", "valence_top_at": "Γ", "conduction_bottom_at": "Γ", "least_direct_gap_eV": 2.88, "band_gap_with_spin_orbit_eV": 2.69, "gap_type_with_spin_orbit": "indirect", "least_direct_gap_with_spin_orbit_eV": 2.74}, "structure": {"cell": {"a": 7.027, "c": 6.518}, "sites": [["Ra", "1a", 0, 0, 0], ["Pa", "2d", "1/3", "2/3", 0.5], ["S", "6k", 0.3861, 0, 0.2725]], "relaxed_in": "r²SCAN+rVV10", "starting_structure": "a guess, made by putting other elements into another crystal's structure, with its cell estimated from like compounds, by learned potentials and a fit to DFT's volumes"}, "ground_state": {"method": "r²SCAN+rVV10", "program": "dft", "energy_above_hull_meV_per_atom": 0, "band_gap_eV": 1.99, "band_gap_with_spin_orbit_eV": 1.83, "magnetic_order": "none"}, "notes_on_the_results": {"notes": ["The conduction bands are as low at A, to within 0.01 eV."]}, "run_times": {"this_property": ["HSE06 single point (9 atoms, 4×4×4 k-mesh): 52 s on 16 vCPUs (Intel Xeon).", "HSE06 single point with band energies (9 atoms, 3×3×3 k-mesh, bands at 2 k-points): 64 s on 16 vCPUs (Intel Xeon).", "HSE06+SOC single point with band energies (9 atoms, 3×3×3 k-mesh, bands at 2 k-points): 4.0 min on 32 vCPUs (Intel Xeon).", "Together these used 2.6 vCPU-hours."]}}